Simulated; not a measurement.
{"film": "amorphous InGaZnO₄ of low density (4.75 g/cm³)", "defect": "one H in an oxygen vacancy", "method": "Plane-wave PAW DFT in VASP 6.6.1, with the potentials In_d, Ga_d_GW, Zn, O and H, at 450 eV, in a periodic amorphous cell of about 72 metal atoms, made self-consistent at the one k-point (¼, ¼, ¼). Each run begins with a rough one in PBEsol, which in a charged cell gives a BRMIX warning, as it starts from neutral atoms. Every run is a single point at a structure that r²SCAN relaxed in our DFT code, in a cell that a learned potential had quenched. A defect's structure is a minimum from a search about one site. It needn't be the lowest there, nor its charge the stable one. The cell has one defect for about 100 O, and a uniform background cancels any charge. Its O are matched to the perfect film's by the least movement, which also names any vacant site, and a distance from the defect is from the nearest of that site and its H. r²SCAN and LAK are meta-GGAs, and HSE06 is a screened hybrid. A quadrupole coupling, as NMR sees it, is C_Q = eQV_zz/h, where V_zz is the largest principal value in size of the electric field gradient at the nucleus, with the atoms at rest and no spin. η is that tensor's asymmetry, from 0 to 1, and near 1 the sign of C_Q means little. Q is 2.85783 for ²H, −25.58 for ¹⁷O, 772 for ¹¹⁵In, 107 for ⁷¹Ga and 122 for ⁶⁷Zn, in mb (Pyykkö, Mol. Phys. 116, 1328, 2018), the last good to 8%. The cores are frozen, so their polarisation is left out. The atoms described are any H, any hydroxyl's O, the nearest metal to any H on metal and, where electrons are trapped, the nearby metal or pair of metals whose spheres gain most s electrons in r²SCAN. Beside an H, those must also match the metals that hold the electrons in our DFT code. If that leaves no O or no metal, the most changed one is added, which is that within 4 Å whose 1s level the defect moves most, up or down. In, Ga and Zn count as bonded to O within 2.65, 2.35 and 2.5 Å, and to H within 2.45, 2.2 and 2.25, and H to O within 1.3.", "film's_making": "The film is modelled by 8 cubic, periodic and stoichiometric cells of 168 atoms, with no surface and no hydrogen of their own. A learned potential cooled each from a melt, at 10 K/ps from 1,900 to 700 K, in a swollen box that it then released, which left it less dense, with wider voids. r²SCAN relaxed the cells to zero pressure, though a cube keeps a shear stress of about 1 GPa, and aged them: it put a vacancy (neutral, and +2) or a proton at each O, or a hydride beside each metal atom, relaxed, undid that and relaxed again, and kept any form that was over 0.04 eV lower with no O–O or metal–metal bond. A wider search can still find lower ones. A sputtered or ALD film isn't made so, and its structure may differ.", "known_errors": "Against PySCF's r²SCAN with all electrons in 11 small molecules, the gradients at In, Ga and Zn were on average 10 to 12% too small with the usual potentials, and 2 to 4% with semicore ones, which free the next s and p shells. With either they were about 4% too small at O, and 3% too large at H. In four cells of amorphous InGaZnO₄, semicore potentials raised In's by 10%, Ga's by 9% and Zn's by 4%. No value here is corrected for that. In five defects' cells with the usual potentials, a cutoff of 600 eV or four k-points moved an element's in r²SCAN by under 1% on average. No larger cell was tried, and no second code has repeated a film.", "lab_check": "Against seven measured couplings of Zn, Ga and O in crystalline oxides and hydroxides, r²SCAN's median miss was 20%, which misses our bar of 15%, LAK's 20% and HSE06's 18%. r²SCAN's were 20 to 26% too small at three Ga, 43% at the one Zn, and up to 17% too large at three O. With semicore potentials, which we tried afterwards, its median miss was 18%. We found none at In or H, or in a film.", "series": "Quadrupole couplings: single H atoms in oxygen vacancies in amorphous InGaZnO₄ of low density (4.75 g/cm³)", "cell": {"name": "cell 2, site 135", "atoms_with_no_defect": "In24 Ga24 Zn24 O96", "side_Å": 13.91, "film's_density_g/cm³": 4.75}, "charge": "−1", "hydrogen_is": "H on metal", "metals_about_the_vacant_site_in_the_perfect_film": "GaZn2", "atoms_within_4_Å_of_the_defect_or_described_below,_by_their_numbers_in_this_cell,_xyz_in_Å": "the vacant site: 0.28 0.16 0.26; H 167: 0.00 0.00 0.00; Ga 38: -0.12 0.44 -1.51; Zn 59: -1.67 -0.01 1.49; Zn 55: 2.57 1.51 0.94; O 75: -1.60 -0.41 -2.27; O 79: 1.33 2.79 0.22; O 120: -2.65 -1.14 0.45; O 99: 1.48 0.85 -2.40; O 80: -0.59 2.25 -1.86; O 138: -1.72 1.96 1.63; In 9: -0.76 3.05 0.10; O 88: 2.81 0.23 2.43; Ga 47: -2.63 -1.70 -1.31; O 147: 3.61 0.51 -0.36; O 90: -1.38 -0.20 3.33; In 22: 0.10 -3.77 0.86; Ga 37: 3.31 0.86 -2.14; Ga 25: 1.02 2.69 -2.75", "about_this_form": ["Its H is bonded as at charge +1, and metals nearby trap the two further electrons. Except in Ga-rich films with no In, such forms nearly always lie over their site's form at +1 in HSE06, even with the Fermi level at the conduction edge."], "nuclei": [{"nucleus": "²H of atom 167", "is": "an H on metal", "neighbours_(and_how_many_O_each_metal_has)": "Ga at 1.58 Å (3 O), Zn at 2.24 Å (3 O); nearest O at 2.81 and 2.92 Å", "C_Q_MHz": {"r²SCAN": 0.071, "LAK": 0.074, "HSE06": 0.072}, "η": {"r²SCAN": 0.07, "LAK": 0.07, "HSE06": 0.08}}, {"nucleus": "¹⁷O of atom 120", "is": "the most changed O within 4 Å", "neighbours_(and_how_many_O_each_metal_has)": "Zn at 1.82 Å (3 O), Ga at 1.84 Å (4 O), Zn at 1.94 Å (4 O)", "from_the_defect_Å": 2.92, "in_the_perfect_film": "Ga at 1.91 Å (4 O), Zn at 2.00 Å (4 O), Zn at 2.00 Å (4 O), In at 2.14 Å (5 O)", "moved_from_there_Å": 0.31, "in_the_perfect_film_in_r²SCAN": {"C_Q_MHz": -1.35, "η": 0.97}, "C_Q_MHz": {"r²SCAN": 4.51, "LAK": 4.15, "HSE06": 4.69}, "η": {"r²SCAN": 0.48, "LAK": 0.47, "HSE06": 0.49}}, {"nucleus": "⁷¹Ga of atom 38", "is": "the nearest metal to an H on metal", "neighbours": "O at 1.87, 1.87 and 1.90 Å; H at 1.58 Å; nearest metal Ga at 2.81 Å", "from_the_defect_Å": 1.58, "in_the_perfect_film": "O at 1.80, 1.86, 1.89 and 1.90 Å; nearest metal Ga at 2.79 Å", "moved_from_there_Å": 0.12, "in_the_perfect_film_in_r²SCAN": {"C_Q_MHz": 20.0, "η": 0.69}, "C_Q_MHz": {"r²SCAN": 25.1, "LAK": 25.0, "HSE06": 25.7}, "η": {"r²SCAN": 0.5, "LAK": 0.49, "HSE06": 0.5}}, {"nucleus": "¹¹⁵In of atom 22", "is": "a metal with a share of the trapped electrons", "neighbours": "O at 2.15 and 2.28 Å; nearest metal In at 3.42 Å", "from_the_defect_Å": 3.87, "in_the_perfect_film": "O at 2.05, 2.08, 2.14, 2.15 and 2.37 Å; nearest metal Ga at 3.08 Å", "moved_from_there_Å": 2.7, "s_electrons_gained_in_r²SCAN": 0.4, "in_the_perfect_film_in_r²SCAN": {"C_Q_MHz": 137, "η": 0.43}, "C_Q_MHz": {"r²SCAN": 392, "LAK": 376, "HSE06": 392}, "η": {"r²SCAN": 0.9, "LAK": 0.91, "HSE06": 0.91}}], "other_atoms_within_4_Å": {"columns": "the atom (and its neighbours), its distance from the defect in Å, C_Q in MHz in the perfect film in r²SCAN, the same here in r²SCAN, LAK and HSE06, and η here in r²SCAN", "rows": ["Zn 59 (3 O and 1 H, was 4 O) 2.24 -21.0 47.7 48.1 48.6 0.61", "Zn 55 (4 O) 2.75 -18.0 26.1 26.6 26.7 0.63", "O 75 (Ga2Zn) 2.81 5.53 5.42 5.04 5.56 0.36", "O 79 (InZn2) 2.84 5.16 5.42 5.13 5.56 0.36", "O 99 (Ga3) 2.95 5.19 5.40 5.11 5.53 0.73", "O 80 (InGa2) 2.98 4.02 4.23 4.05 4.29 0.70", "O 138 (InZn3) 3.02 -2.26 -1.97 -1.80 -2.15 0.33", "In 9 (5 O) 3.08 -149 -116 -112 -122 0.72", "O 88 (InGaZn2) 3.34 2.66 2.93 2.66 2.95 0.18", "Ga 47 (4 O) 3.39 17.8 -24.9 -24.7 -25.9 0.36", "O 147 (InGaZn) 3.41 4.38 4.58 4.10 4.82 0.53", "O 90 (GaZn2) 3.50 4.44 4.73 4.36 4.89 0.66", "Ga 37 (4 O) 3.93 10.8 -8.9 -8.9 -9.4 0.85", "Ga 25 (4 O) 3.98 35.1 35.4 35.4 36.4 0.20"]}, "run_times": ["r²SCAN ground state, with core levels and field gradients, in VASP, 2 runs (168 atoms): 542 to 1,083 s each on 16 vCPUs (AMD EPYC, Intel Xeon).", "LAK ground state, with core levels and field gradients, in VASP (168 atoms): 1,108 s on 16 vCPUs (AMD EPYC).", "HSE06 ground state, with core levels and field gradients, in VASP (168 atoms): 2,198 s on 16 vCPUs (AMD EPYC)."]}